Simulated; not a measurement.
{"formula": "LiReF6", "space_group": "R-3", "property": "magnetic ground state among collinear orders", "method": {"name": "r²SCAN", "program": "dft", "known_error": "On insulators without a U in our tests, it told rightly whether a magnet has a net moment or is an antiferromagnet in 124 of 135, missed measured ordered moments by 0.4 μB on average, and gave an order to 9 of 22 that really have none. Its competing phases and elements may have used any of our builds. Put on one zero, their energies agreed within 0.13 meV per atom in nine of ten, but about one magnetic run in fifty ended in another state."}, "notes": ["The moments are spins alone, and a site's is that within a sphere whose radius is about 0.4 of its atom's shortest bond. That holds only a third to three quarters of a 4d or 5d ion's spin.", "The values with spin–orbit coupling rest on a further run, with no atom moved and the spins started along c. All the others leave it out.", "With spin–orbit coupling a gap in r²SCAN is usually too narrow, so it needn't be nearer the real one than the gap without.", "The magnetic orders were compared without spin–orbit coupling, which is strong on Re, and can change which is lowest."], "caution": "Some of these results are doubtful; see the notes after them.", "structure": {"cell": {"a": 5.045, "c": 13.748}, "sites": [["Li", "3a", 0, 0, 0], ["Re", "3b", 0, 0, 0.5], ["F", "18f", 0.0135, 0.3868, 0.2483]], "relaxed_in": "r²SCAN", "starting_structure": "a calculated one, made by putting other elements into a structure from the Materials Project or the Crystallography Open Database and relaxing it with the learned potential PET-OMat"}, "values": {"magnetic_order": "ferromagnetic", "kind_of_order_is_decided_in_this_method": false, "net_moment_μB_per_formula_unit": 2.0, "magnetisation_T": 0.23, "site_moments_μB": {"Re": 0.93, "F": 0.06}, "with_spin_orbit": {"sizes_of_spin_moments_μB": {"Re": 0.92}, "net_spin_moment_μB_per_formula_unit": 1.94}, "without_it_on_the_same_k_points": {"sizes_of_spin_moments_μB": {"Re": 0.93}, "net_spin_moment_μB_per_formula_unit": 2.0}, "list_of_orders": [{"order": "parallel spins", "energy_meV_per_magnetic_atom": 0}, {"order": "spins opposed in 2/3 of the Re–Re pairs at 5.04 Å and 1/3 at 5.43 Å", "energy_meV_per_magnetic_atom": 0.7}, {"order": "spins opposed in 2/3 of the Re–Re pairs at 5.04 Å and 2/3 at 5.43 Å", "energy_meV_per_magnetic_atom": 1.6}, {"order": "spins opposed in none of the Re–Re pairs at 5.04 Å and all at 5.43 Å", "energy_meV_per_magnetic_atom": 2.8}]}, "ground_state": {"method": "r²SCAN", "program": "dft", "energy_above_hull_meV_per_atom": 0}, "notes_on_the_results": {"notes": ["By their coarse meshes of k-points, the list's energies can be several meV off.", "The magnetic order is undecided, since the lowest states are too close to rank with confidence. One of them has opposed spins and no net moment, and the values are for another.", "This is the lowest state found from nine collinear starts. The list's distances and energies, per Re, are from rougher runs with fewer k-points, on the structure relaxed from parallel spins. With the full k-points, and relaxed only where that promised a gain, the best other state lies 0.7 meV per Re higher. In the rougher runs, an opposed order at +2.8 meV per Re has a gap in r²SCAN that is 0.09 eV wider than parallel spins'. The list leaves out the state without moments, which lies at +1019.", "Without a U, the gap in r²SCAN of a compound with moments on an open d shell can be several times too narrow."]}}